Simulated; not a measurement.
{"formula": "CsTaB2O6", "space_group": "Pmn2_1", "property": "infrared spectrum", "method": {"name": "r²SCAN, from the harmonic vibrations at Γ and the Born charges", "program": "dft", "known_error": "In our tests of r²SCAN on 200 measured infrared and Raman lines of 41 crystals, half of the frequencies were within 1.6% and nine in ten within 7%, soft ones worst, but no intensity was compared with a measurement."}, "notes": ["By symmetry, the optical modes are 13A2, seen in Raman spectra alone; and 16A1 + 12B1 + 16B2, seen in both Raman and infrared spectra.", "Only a few kinds of bond are examined in naming a mode's motion, so it may also stretch others.", "The lines are at their harmonic, transverse frequencies. Stability away from Γ wasn't calculated. Intensities are areas, averaged over directions and for a mole of the formula as it's written. A relative one has the largest as 100, and is null where symmetry forbids the line. Brackets give the direction of the field that is absorbed. Only the main shares of the kinetic energy are given.", "The values leave out spin–orbit coupling.", "The remaining notes are on the crystal's structure and ground state.", "In a wide-gap oxide of Ti, V, Nb, Ta, Mo or W, the gap in r²SCAN is typically 0 to 15% below the measured edge of absorption, by our tests."], "caution": "Some of these results are doubtful; see the notes after them.", "values": {"infrared_active_lines": 44, "strongest_line_cm-1": 1329, "its_intensity_km_per_mol": 4231, "total_intensity_km_per_mol": 14437, "highest_polar_longitudinal_frequency_cm-1": 1533, "lines": [{"frequency_cm-1": 14, "symmetry": "A2", "relative_intensity": null, "raman_active": true, "kinetic_energy": "O 50%, Cs 31%"}, {"frequency_cm-1": 27, "symmetry": "A1 (∥ c)", "relative_intensity": 0, "raman_active": true, "kinetic_energy": "Ta 61%, O 21%, Cs 18%"}, {"frequency_cm-1": 50, "symmetry": "B2 (∥ b)", "relative_intensity": 0, "raman_active": true, "kinetic_energy": "Cs 82%"}, {"frequency_cm-1": 52, "symmetry": "A1 (∥ c)", "relative_intensity": 0, "raman_active": true, "kinetic_energy": "Cs 79%, Ta 18%"}, {"frequency_cm-1": 60, "symmetry": "B2 (∥ b)", "relative_intensity": 0, "raman_active": true, "kinetic_energy": "Cs 80%, Ta 17%"}, {"frequency_cm-1": 63, "symmetry": "A1 (∥ c)", "relative_intensity": 0, "raman_active": true, "kinetic_energy": "Cs 71%, Ta 18%"}, {"frequency_cm-1": 68, "symmetry": "A2", "relative_intensity": null, "raman_active": true, "kinetic_energy": "Cs 67%, O 17%"}, {"frequency_cm-1": 72, "symmetry": "B1 (∥ a)", "relative_intensity": 0, "raman_active": true, "kinetic_energy": "Cs 69%, Ta 19%"}, {"frequency_cm-1": 106, "symmetry": "B2 (∥ b)", "relative_intensity": 4, "raman_active": true, "kinetic_energy": "O 69%, B 16%"}, {"frequency_cm-1": 110, "symmetry": "A1 (∥ c)", "relative_intensity": 0, "raman_active": true, "kinetic_energy": "O 81%, B 16%"}, {"frequency_cm-1": 160, "symmetry": "B2 (∥ b)", "relative_intensity": 18, "raman_active": true, "kinetic_energy": "O 81%, Ta 18%"}, {"frequency_cm-1": 168, "symmetry": "A1 (∥ c)", "relative_intensity": 0, "raman_active": true, "kinetic_energy": "O 81%, Ta 19%"}, {"frequency_cm-1": 170, "symmetry": "A2", "relative_intensity": null, "raman_active": true, "kinetic_energy": "O 85%", "motion": "turns B₂O₅ groups"}, {"frequency_cm-1": 174, "symmetry": "B1 (∥ a)", "relative_intensity": 0, "raman_active": true, "kinetic_energy": "O 84%"}, {"frequency_cm-1": 177, "symmetry": "A2", "relative_intensity": null, "raman_active": true, "kinetic_energy": "Ta 53%, O 43%"}, {"frequency_cm-1": 180, "symmetry": "B2 (∥ b)", "relative_intensity": 0, "raman_active": true, "kinetic_energy": "Ta 66%, O 33%"}, {"frequency_cm-1": 190, "symmetry": "B1 (∥ a)", "relative_intensity": 0, "raman_active": true, "kinetic_energy": "O 99%", "motion": "bends B₂O₅ groups"}, {"frequency_cm-1": 207, "symmetry": "B1 (∥ a)", "relative_intensity": 0, "raman_active": true, "kinetic_energy": "O 87%", "motion": "turns B₂O₅ groups"}, {"frequency_cm-1": 218, "symmetry": "A1 (∥ c)", "relative_intensity": 0, "raman_active": true, "kinetic_energy": "O 92%", "motion": "shifts B₂O₅ groups"}, {"frequency_cm-1": 224, "symmetry": "A2", "relative_intensity": null, "raman_active": true, "kinetic_energy": "O 99%", "motion": "bends B₂O₅ groups"}, {"frequency_cm-1": 230, "symmetry": "B2 (∥ b)", "relative_intensity": 0, "raman_active": true, "kinetic_energy": "O 98%", "motion": "turns B₂O₅ groups"}, {"frequency_cm-1": 245, "symmetry": "A1 (∥ c)", "relative_intensity": 0, "raman_active": true, "kinetic_energy": "O 94%"}, {"frequency_cm-1": 258, "symmetry": "B1 (∥ a)", "relative_intensity": 14, "raman_active": true, "kinetic_energy": "O 71%, Ta 26%"}, {"frequency_cm-1": 267, "symmetry": "B2 (∥ b)", "relative_intensity": 0, "raman_active": true, "kinetic_energy": "O 84%"}, {"frequency_cm-1": 278, "symmetry": "A1 (∥ c)", "relative_intensity": 18, "raman_active": true, "kinetic_energy": "O 61%, Ta 33%"}, {"frequency_cm-1": 280, "symmetry": "A2", "relative_intensity": null, "raman_active": true, "kinetic_energy": "O 84%"}, {"frequency_cm-1": 315, "symmetry": "B2 (∥ b)", "relative_intensity": 0, "raman_active": true, "kinetic_energy": "O 72%, Ta 23%"}, {"frequency_cm-1": 328, "symmetry": "B1 (∥ a)", "relative_intensity": 2, "raman_active": true, "kinetic_energy": "O 96%"}, {"frequency_cm-1": 341, "symmetry": "A2", "relative_intensity": null, "raman_active": true, "kinetic_energy": "O 90%"}, {"frequency_cm-1": 348, "symmetry": "A1 (∥ c)", "relative_intensity": 4, "raman_active": true, "kinetic_energy": "O 97%", "motion": "bends B₂O₅ groups"}, {"frequency_cm-1": 374, "symmetry": "B2 (∥ b)", "relative_intensity": 0, "raman_active": true, "kinetic_energy": "O 95%", "motion": "bends B₂O₅ groups"}, {"frequency_cm-1": 523, "symmetry": "B1 (∥ a)", "relative_intensity": 5, "raman_active": true, "kinetic_energy": "O 72%, B 23%", "motion": "bends B₂O₅ groups"}, {"frequency_cm-1": 538, "symmetry": "A1 (∥ c)", "relative_intensity": 8, "raman_active": true, "kinetic_energy": "O 90%", "motion": "bends B₂O₅ groups"}, {"frequency_cm-1": 555, "symmetry": "A2", "relative_intensity": null, "raman_active": true, "kinetic_energy": "O 71%, B 26%", "motion": "bends B₂O₅ groups"}, {"frequency_cm-1": 556, "symmetry": "B2 (∥ b)", "relative_intensity": 54, "raman_active": true, "kinetic_energy": "O 96%", "motion": "stretches Ta–O"}, {"frequency_cm-1": 561, "symmetry": "A1 (∥ c)", "relative_intensity": 0, "raman_active": true, "kinetic_energy": "O 99%", "motion": "stretches Ta–O"}, {"frequency_cm-1": 602, "symmetry": "B2 (∥ b)", "relative_intensity": 1, "raman_active": true, "kinetic_energy": "O 89%", "motion": "bends B₂O₅ groups"}, {"frequency_cm-1": 646, "symmetry": "B1 (∥ a)", "relative_intensity": 8, "raman_active": true, "kinetic_energy": "O 82%, B 18%", "motion": "bends B₂O₅ groups"}, {"frequency_cm-1": 654, "symmetry": "A2", "relative_intensity": null, "raman_active": true, "kinetic_energy": "O 81%, B 18%", "motion": "bends B₂O₅ groups"}, {"frequency_cm-1": 671, "symmetry": "B1 (∥ a)", "relative_intensity": 0, "raman_active": true, "kinetic_energy": "B 86%", "motion": "bends B₂O₅ groups"}, {"frequency_cm-1": 671, "symmetry": "A2", "relative_intensity": null, "raman_active": true, "kinetic_energy": "B 86%", "motion": "bends B₂O₅ groups"}, {"frequency_cm-1": 696, "symmetry": "A1 (∥ c)", "relative_intensity": 0, "raman_active": true, "kinetic_energy": "B 75%, O 25%", "motion": "bends B₂O₅ groups"}, {"frequency_cm-1": 697, "symmetry": "B2 (∥ b)", "relative_intensity": 2, "raman_active": true, "kinetic_energy": "B 74%, O 26%", "motion": "bends B₂O₅ groups"}, {"frequency_cm-1": 725, "symmetry": "A1 (∥ c)", "relative_intensity": 1, "raman_active": true, "kinetic_energy": "O 90%", "motion": "bends B₂O₅ groups"}, {"frequency_cm-1": 729, "symmetry": "B2 (∥ b)", "relative_intensity": 0, "raman_active": true, "kinetic_energy": "O 82%, B 18%", "motion": "bends B₂O₅ groups"}, {"frequency_cm-1": 941, "symmetry": "B2 (∥ b)", "relative_intensity": 0, "raman_active": true, "kinetic_energy": "O 82%, B 17%", "motion": "stretches B–O symmetrically"}, {"frequency_cm-1": 947, "symmetry": "A1 (∥ c)", "relative_intensity": 0, "raman_active": true, "kinetic_energy": "O 77%, B 23%", "motion": "stretches B–O symmetrically"}, {"frequency_cm-1": 1076, "symmetry": "A2", "relative_intensity": null, "raman_active": true, "kinetic_energy": "O 95%", "motion": "stretches B–O symmetrically"}, {"frequency_cm-1": 1091, "symmetry": "B1 (∥ a)", "relative_intensity": 4, "raman_active": true, "kinetic_energy": "O 98%", "motion": "stretches B–O"}, {"frequency_cm-1": 1209, "symmetry": "B1 (∥ a)", "relative_intensity": 64, "raman_active": true, "kinetic_energy": "B 61%, O 39%", "motion": "stretches B–O"}, {"frequency_cm-1": 1210, "symmetry": "A2", "relative_intensity": null, "raman_active": true, "kinetic_energy": "B 60%, O 40%", "motion": "stretches B–O antisymmetrically"}, {"frequency_cm-1": 1312, "symmetry": "A2", "relative_intensity": null, "raman_active": true, "kinetic_energy": "B 70%, O 30%", "motion": "stretches B–O antisymmetrically"}, {"frequency_cm-1": 1315, "symmetry": "B1 (∥ a)", "relative_intensity": 30, "raman_active": true, "kinetic_energy": "B 74%, O 26%", "motion": "stretches B–O antisymmetrically"}, {"frequency_cm-1": 1329, "symmetry": "A1 (∥ c)", "relative_intensity": 100, "raman_active": true, "kinetic_energy": "B 77%, O 22%", "motion": "stretches B–O antisymmetrically"}, {"frequency_cm-1": 1362, "symmetry": "B2 (∥ b)", "relative_intensity": 0, "raman_active": true, "kinetic_energy": "B 69%, O 31%", "motion": "stretches B–O symmetrically"}, {"frequency_cm-1": 1378, "symmetry": "A1 (∥ c)", "relative_intensity": 0, "raman_active": true, "kinetic_energy": "B 64%, O 36%", "motion": "stretches B–O symmetrically"}, {"frequency_cm-1": 1532, "symmetry": "B2 (∥ b)", "relative_intensity": 0, "raman_active": true, "kinetic_energy": "B 67%, O 33%", "motion": "stretches B–O antisymmetrically"}]}, "structure": {"cell": {"a": 7.606, "b": 3.91, "c": 9.834}, "sites": [["Cs", "2a", 0, -0.0164, 0], ["Ta", "2a", 0, 0.5592, 0.3852], ["B", "4b", 0.1626, 0.4938, 0.6741], ["O", "2a", 0, 0.0382, 0.3827], ["O", "2a", 0, 0.4806, 0.7402], ["O", "4b", 0.1756, 0.5334, 0.5378], ["O", "4b", 0.1914, 0.5368, 0.2517]], "relaxed_in": "r²SCAN", "starting_structure": "a measured one from the Crystallography Open Database"}, "ground_state": {"method": "r²SCAN", "program": "dft", "energy_above_hull_meV_per_atom": 0, "magnetic_order": "none"}, "notes_on_the_results": {"notes": ["The Born charges, as means over directions and each element's atoms, are 1.36 for Cs, 7.18 for Ta, 2.55 for B and −2.27 for O. A line's dipole needn't follow from the mean Born charges, since their principal values run from 0.64 to 4.25 for B and from −6.56 to −0.59 for O.", "The lowest vibration at Γ, at 14 cm⁻¹, is too near zero to tell whether the crystal would distort."]}, "run_times": {"this_property": ["r²SCAN DFPT Γ-point phonons, permittivity and Born charges with their ground state (20 atoms, 36 k-points, further k-points of its own for the field's response): 64 s on 16 vCPUs (AMD EPYC)."]}}